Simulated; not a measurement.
{"formula": "NaSrMg2F7", "space_group": "Imma", "property": "refractive index and optical absorption", "method": {"name": "r²SCAN by independent particles, moved to HSE06's gap, without excitons, local fields, phonons or spin–orbit coupling", "program": "dft", "known_error": "In our tests on 54 crystals with direct gaps over 1.2 eV, it missed the refractive index measured below the gap by 3% on average, while Abbe numbers were about a quarter too high, and absorption near the edge was often only half the measured."}, "notes": ["The onsets rest on HSE06's gap, which is too narrow in such halides, and leave out excitons, which lower a real edge and so take back part of that error. In our tests on five, that gap lay from 1.5 eV under the measured edge of absorption to 0.3 above it.", "The remaining notes are on the crystal's structure and ground state.", "The gap of a halide in r²SCAN is typically 25 to 35% too narrow, by our tests."], "structure": {"cell": {"a": 7.259, "b": 7.498, "c": 10.353}, "sites": [["Na", "4c", 0.25, 0.25, 0.25], ["Sr", "4a", 0, 0, 0], ["Mg", "4b", 0, 0, 0.5], ["Mg", "4d", 0.25, 0.25, 0.75], ["F", "4e", 0, 0.25, 0.135], ["F", "4e", 0, 0.25, 0.4316], ["F", "4e", 0, 0.25, 0.8286], ["F", "16j", 0.2021, 0.0556, 0.624]], "relaxed_in": "r²SCAN", "starting_structure": "a calculated one from the Materials Project"}, "values": {"refractive_index_at_long_wavelengths": 1.39, "electronic_permittivity": 1.93, "refractive_index_at_589_nm": 1.4, "refractive_index_at_589_nm_by_polarisation": {"along a": 1.4, "along b": 1.4, "along c": 1.39}, "birefringence_at_long_wavelengths": 0.002, "birefringence_at_589_nm": 0.002, "abbe_number": 110, "onset_of_direct_absorption_at_1_per_μm_eV": 9.03, "onset_above_band_gap_eV": 0.24, "onset_of_direct_absorption_at_10_per_μm_eV": 9.82, "direct_absorption_at_589_nm_per_μm": 0, "efficiency_of_an_ideal_solar_cell_0.5_μm_thick_by_direct_absorption_percent": 0.0}, "ground_state": {"method": "r²SCAN", "program": "dft", "energy_above_hull_meV_per_atom": 17, "magnetic_order": "none"}, "notes_on_the_results": {"notes": ["Every transition is moved up by 1.38 eV, which makes the least direct gap 8.89 eV, as in HSE06. The band gap in HSE06 is 8.79 eV, and without phonons nothing is absorbed between the two.", "The transition across r²SCAN's least direct gap, at Γ, is forbidden or nearly so: its Kane energy 2|p|²/m is under 0.01 eV. The first transition at that point whose mean Kane energy is 1 eV or more lies 0.12 eV higher.", "Some polarisation reaches 1 per μm at 9.00 eV, and at 9.18 eV all of them do, a spread of 0.18 eV. By axis, it is first reached at 9.00 eV along a, 9.18 eV along b and 9.02 eV along c.", "Up to 16 eV, the mean ε₂, smoothed by 0.1 eV, has a peak of 1.8 at 13.6 eV."]}, "run_times": {"this_property": ["HSE06 single point with band energies (22 atoms, 3×3×3 k-mesh, bands at 5 k-points): 26 s on 16 vCPUs (Intel Xeon).", "r²SCAN single point with independent-particle optics (22 atoms, 4×4×4 k-mesh, 174 bands, k·p interpolation between the k-points): 2.6 min on 4 vCPUs (Intel Xeon).", "r²SCAN single point with independent-particle optics (22 atoms, 4×4×4 k-mesh, 1 k-point for the optics, 61 empty bands): 38 s on 4 vCPUs (Intel Xeon).", "Together these used 20 vCPU-minutes."]}}